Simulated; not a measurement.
{"title": "First ligand exchange, on zinc-blende ZnS(110), with one H₂S for each top Zn, a third of them split into SH and H: Hf(NMe₂)₄ binds at S–H and loses NMe₂ as HNMe₂", "sort": "first ligand exchange", "process": "Steps of this sort occur in a precursor's half-cycle of atomic layer deposition. These molecules and this surface are one of many combinations that were calculated for comparison, and need not be a working process.", "equation": "S–H* + Hf(NMe₂)₄ → S–Hf(NMe₂)₃* + HNMe₂", "notation": "A star marks what is bound to the surface. NMe₂ is dimethylamido.", "surface": "zinc-blende ZnS(110), with one H₂S for each top Zn, a third of them split into SH and H", "molecules": ["Hf(NMe₂)₄, tetrakis(dimethylamido)hafnium (TDMAH)", "HNMe₂, dimethylamine"], "series": [{"series": "on several surfaces: Hf(NMe₂)₄ binds at X–H and loses NMe₂ as HNMe₂", "what_changes": "the surface", "here": "zinc-blende ZnS(110), with one H₂S for each top Zn, a third of them split into SH and H"}, {"series": "on zinc-blende ZnS(110), with one H₂S for each top Zn, a third of them split into SH and H: M(NMe₂)₄ binds at S–H and loses NMe₂ as HNMe₂", "what_changes": "the central atom M", "here": "Hf"}, {"series": "on zinc-blende ZnS(110), with one H₂S for each top Zn, a third of them split into SH and H: HfL₄ binds at S–H and loses L as HL", "what_changes": "the ligand L", "here": "NMe₂"}], "method": {"slab": "The slab was cut from the bulk crystal, with 5 atomic layers and a bare, relaxed back. The lowest 2 are held. The top's arrangement is the lowest in DFT of several that annealing with the learned potential PET-MAD-S proposed. The cell has r²SCAN+rVV10's own lattice constants. Its whole H₂S molecules would probably leave at the temperatures of deposition. For this record DFT relaxed all but the 24 held atoms of the slab's 78 (Zn₃₀H₁₂S₃₆), in a periodic cell of 11.39 by 10.74 Å at 90° (1.22 nm²) that is 30 Å high.", "dft": "Plane-wave PAW DFT in our DFT code, with a cutoff of 510 eV (around which the plane waves fade out), a 2×2 mesh of k-points shifted from Γ by 0.5 and 0.5 of a step, Gaussian smearing of 0.01 eV and a dipole correction. Each gas is one molecule in a box, at the same cutoff. Structures were converged on r²SCAN+rVV10's own forces, to 0.03 eV/Å unless a doubt says otherwise, by our optimiser, in which a learned potential only chooses the next point. Each energy is then a single point with a search for lower electronic states, magnetic ones included. The values in HSE06-D3(BJ), rev-vdW-DF2, RPBE and ωB97M-V are such single points on r²SCAN+rVV10's structures, and not those methods' own minima or saddles. RPBE has no dispersion term, so can put a state that dispersion binds, as it does a large adsorbed molecule, far too high.", "search": "Paths were searched with the potential PET-MAD (PET-MAD-S 1.6, learned from r²SCAN without spin), with D3(BJ) added. From 18 choices of reacting atoms it relaxed 220 poses with the bonds half made, tried to climb from 32 of them to saddles, and drove the bonds from 20 other starts, and found 9 paths, repeats included. The choices were of these sorts: at an SH₂ bonded to one Zn, with that group's own hydrogen; at an SH bonded to one Zn, with that group's own hydrogen; at an SH bonded to three Zn, with that group's own hydrogen; at an S atom bonded to three Zn, with the proton of a neighbour, an SH₂ bonded to one Zn; at an SH₂ bonded to one Zn, with that group's own hydrogen, from a start that also touches an S atom bonded to three Zn; at an SH bonded to one Zn, with that group's own hydrogen, from a start that also touches an SH₂ bonded to one Zn; at an SH₂ bonded to one Zn, with that group's own hydrogen, from a start that also touches an SH bonded to one Zn; at an SH bonded to one Zn, with that group's own hydrogen, from a start that also touches an S atom bonded to three Zn. A second learned potential made 177 further searches for saddles and relaxed 200 poses of the adsorbed gas. The path that is given began as the second potential's proposal. One of the lowest paths was then tried in DFT. A lower path, or another reaction altogether, may exist. Any barrier between the gas and the path's start wasn't searched for in DFT. For the adsorbed gas, DFT also began from a like step's form, with this step's elements put in and relaxed on a learned potential.", "zero_point_terms": "They are harmonic, from the vibrations of 20 atoms at and around the reacting bonds, with all the others held. Each is for r²SCAN+rVV10's own states, and needn't suit a method whose value is between others. None is given for a value whose free molecule isn't wholly among those atoms."}, "known_errors": ["This sort of step missed our check against measurements. Against 4 measured apparent activation energies, of silanes with silica's OH and of water with Al–CH₃, with zero-point terms added, r²SCAN+rVV10 was off by 0.27 eV on average (31% of their mean size), and too low in 2. On the same structures the error was 0.26 eV (30%) in HSE06-D3(BJ), 0.28 eV (33%) in rev-vdW-DF2, 0.48 eV (56%) in RPBE. Of 5 differences over 0.3 eV between those cases, r²SCAN+rVV10 had the right sign in 3, and was off by 0.45 eV (55%) on average. One reference was measured in supercritical CO₂, and one is our slope through two measured rates. No barrier of a metal precursor, or on a nitride, was checked. As a rough test of energies, one molecule's ligand exchanges in r²SCAN+rVV10 released this share of a whole cycle's measured heat, which includes the film's condensation: 72% for Al₂O₃.", "In 97 random steps of this kind, searched with one potential, a second search with twice the tries found a path more than 0.1 eV lower, or one with no barrier, in 16, where barriers averaged 0.9 eV. Three slower ones hadn't ended, and neither search can find a mechanism that wasn't among its routes.", "On our structures, mostly of non-metals, VASP's single points repeated 133 of r²SCAN+rVV10's barriers to 0.008 eV on average (1% of their mean size), and 159 reaction energies to 0.012 eV (1%). A finer k-mesh moved such values by under 0.01 eV on average (under 1%), and by 0.17 eV at most.", "Energies are electronic ones, extrapolated to no smearing, with no zero-point, thermal or entropy terms and no spin–orbit coupling. They hold for this slab and coverage, and the slab's size wasn't varied for this case."], "reacting_bonds": {"site_and_mechanism": "at an SH₂ bonded to one Zn, with that group's own hydrogen, from a start that also touches an SH bonded to one Zn", "bonds_to_form": ["H70–N90", "Hf79–S69"], "bonds_to_break": ["S69–H70"], "pairs_that_the_search_drew_together": ["Hf79–S61"], "bonds_free_to_break_or_stay": ["Hf79–N90"]}, "outcome": "No barrier was found along this path. DFT followed it downhill to the reacted state. It starts 0.46 eV below the reactants apart, with the gas's nearest atom 2.3 Å from one of the surface's. The gas can also stay whole, as the adsorbed complex, and the barrier from that is unknown. The path's largest rise is from the path's end to the products apart.", "values": [{"quantity": "barrier from the path's start to its end", "definition": "No saddle was found, in r²SCAN+rVV10. The other methods didn't test that.", "eV": {"r²SCAN+rVV10": 0.0}}, {"quantity": "largest rise", "definition": "Each method's own largest rise from one state to a later one, between the reactants and the products, among the states that it calculated, but for the adsorbed complex. In r²SCAN+rVV10 it's from the path's end to the products apart.", "eV": {"r²SCAN+rVV10": 0.66, "HSE06-D3(BJ)": 0.55, "rev-vdW-DF2": 0.51, "RPBE": 0.4, "ωB97M-V": 0.78}, "agreement": "The slab's 4 methods with dispersion span 0.27 eV, or 41% of r²SCAN+rVV10's value.", "zero_point_term_to_add_eV": {"r²SCAN+rVV10": -0.09}}, {"quantity": "adsorption energy", "definition": "The energy of the adsorbed complex less that of the reactants apart. It's negative where the gas binds, before it reacts. Only places near the reacting sites were searched.", "eV": {"r²SCAN+rVV10": -0.96, "HSE06-D3(BJ)": -1.05, "rev-vdW-DF2": -0.81, "RPBE": 0.97, "ωB97M-V": -1.09}, "agreement": "The slab's 4 methods with dispersion agree on the sign, and span 0.28 eV, or 29% of r²SCAN+rVV10's value. RPBE, without dispersion, has the opposite sign to r²SCAN+rVV10."}, {"quantity": "reaction energy", "definition": "The energy of the products apart less that of the reactants apart. It's negative where the step releases energy. The surface after was relaxed from this path's end, and may not be in its lowest form.", "eV": {"r²SCAN+rVV10": -1.32, "HSE06-D3(BJ)": -1.52, "rev-vdW-DF2": -1.15, "RPBE": -0.26, "ωB97M-V": -1.48}, "agreement": "The slab's 4 methods with dispersion agree on the sign, and span 0.37 eV, or 28% of r²SCAN+rVV10's value. RPBE, without dispersion, has the same sign as r²SCAN+rVV10."}, {"quantity": "reaction energy to the lowest product found", "definition": "The same equation's energy, to the lowest product of a separate search over sites and conformers, which a learned potential proposed and DFT relaxed. No path to that product was calculated. This case's series take this value. Its route or site, before it relaxed: at an SH₂ bonded to one Zn, with that group's own hydrogen, from a start that also touches an SH bonded to one Zn. In it S61 is bonded to H62, Zn49 and Hf79; S69 is bonded to H77, Zn53 and Hf79; Hf79 is bonded to N99, N108, N81, S61 and S69.", "eV": {"r²SCAN+rVV10": -1.43, "HSE06-D3(BJ)": -1.63, "rev-vdW-DF2": -1.27, "RPBE": -0.42, "ωB97M-V": -1.56}, "agreement": "The slab's 4 methods with dispersion agree on the sign, and span 0.36 eV, or 25% of r²SCAN+rVV10's value. RPBE, without dispersion, has the same sign as r²SCAN+rVV10."}, {"quantity": "reaction energy before anything leaves", "definition": "The energy of the path's end less that of the reactants apart.", "eV": {"r²SCAN+rVV10": -1.98, "HSE06-D3(BJ)": -2.07, "rev-vdW-DF2": -1.66, "RPBE": 0.4, "ωB97M-V": -2.26}, "agreement": "The slab's 4 methods with dispersion agree on the sign, and span 0.60 eV, or 30% of r²SCAN+rVV10's value. RPBE, without dispersion, has the opposite sign to r²SCAN+rVV10."}, {"quantity": "desorption energy of what leaves", "definition": "The energy of the products apart less that of the path's end. It includes the surface's relaxation afterwards, and no barrier to it was searched for.", "eV": {"r²SCAN+rVV10": 0.66, "HSE06-D3(BJ)": 0.55, "rev-vdW-DF2": 0.51, "RPBE": -0.66, "ωB97M-V": 0.78}, "agreement": "The slab's 4 methods with dispersion agree on the sign, and span 0.27 eV, or 41% of r²SCAN+rVV10's value. RPBE, without dispersion, has the opposite sign to r²SCAN+rVV10.", "zero_point_term_to_add_eV": {"r²SCAN+rVV10": -0.09}}], "notes": ["The search met a form of the surface 0.06 eV below the one that it began from, and energies count from the lower. A state that doesn't share that form may be too high by about as much."], "states": {"about": "All of these are r²SCAN+rVV10's, unless a key names another method. An atom's number is its place in the cell, and a bonded neighbour is any atom within about 1.3 times the sum of the covalent radii, which at a saddle can be a mere contact. Energies count from the surface before the step, with any arriving gas far away. Stiff vibrations are the harmonic ones above 1300 cm⁻¹, of the atoms around the reacting bonds alone. A slab's gap and edges are those of the whole thin slab at its k-points, surface states and underside included, so they aren't the material's own. Those points omit Γ, so they can overstate even the slab's gap, and serve only to compare states. Where a molecule has no bound empty level, its LUMO is a state of its box. The dipole is the whole cell's, and is positive where its positive end is on top.", "in_order": [{"state": "the surface before the step", "is": "a minimum", "lengths_Å": {"S69–H70": 1.36}, "stiff_vibrations_per_cm": [2192, 2469, 2662], "bonded_neighbours_Å": {"S61": "H62 1.35, Zn49 2.28", "S69": "H70 1.36, H77 1.38, Zn53 2.42", "H70": "S69 1.36"}, "bader_charges_e": {"S61": -0.47, "S69": -0.16, "H70": 0.08}, "gap_eV": {"r²SCAN+rVV10": 3.69, "HSE06-D3(BJ)": 4.39}, "band_edges_from_the_vacuum_eV": {"r²SCAN+rVV10": {"highest_filled": -5.94, "lowest_empty": -2.25}, "HSE06-D3(BJ)": {"highest_filled": -6.4, "lowest_empty": -2.01}}, "dipole_e_Å": 0.39}, {"state": "the arriving gas", "is": "a molecule of HfC₈H₂₄N₄", "lengths_Å": {"Hf79–N90": 2.03}, "bonded_neighbours_Å": {"Hf79": "N108 2.03, N81 2.03, N90 2.03, N99 2.04", "N90": "C89 1.44, C91 1.45, Hf79 2.03"}, "bader_charges_e": {"Hf79": 2.4, "N90": -1.27}, "homo_lumo_gap_eV": {"r²SCAN+rVV10": 4.44, "HSE06-D3(BJ)": 4.79}}, {"state": "the adsorbed complex", "is": "a minimum off the path, the lowest that was found with the gas whole, which may lie at another site", "energy_eV": -0.96, "lengths_Å": {"Hf79–N90": 2.03, "Hf79–S61": 2.98, "N81–S61": 3.18}, "bonded_neighbours_Å": {"S61": "H62 1.35, Zn49 2.28, Hf79 2.98", "Hf79": "N90 2.03, N81 2.04, N108 2.07, N99 2.07, S61 2.98", "N81": "C80 1.44, C82 1.44, Hf79 2.04", "N90": "C91 1.44, C89 1.45, Hf79 2.03"}, "bader_charges_e": {"S61": -0.59, "Hf79": 2.41, "N81": -1.24, "N90": -1.25, "sum over the atoms from the gas": -0.01}, "gap_eV": {"r²SCAN+rVV10": 2.19, "HSE06-D3(BJ)": 2.99}, "dipole_e_Å": 0.26}, {"state": "the path's start", "is": "no minimum, but the point from which DFT's free relaxation began, as the potential's search placed it", "energy_eV": -0.46, "lengths_Å": {"H70–N90": 2.81, "Hf79–S69": 4.66, "S69–H70": 1.35, "Hf79–S61": 5.01, "Hf79–N90": 2.06}}, {"state": "the path's end", "is": "a minimum", "energy_eV": -1.98, "lengths_Å": {"H70–N90": 1.02, "Hf79–S69": 2.87, "S69–H70": 3.09, "Hf79–S61": 3.02, "Hf79–N90": 2.44}, "bonded_neighbours_Å": {"S61": "H62 1.35, Zn49 2.32, Hf79 3.02", "S69": "H77 1.35, Zn53 2.31, Hf79 2.87", "H70": "N90 1.02", "Hf79": "N81 2.04, N108 2.05, N99 2.05, N90 2.44, S69 2.87, S61 3.02", "N90": "H70 1.02, C91 1.47, C89 1.48, Hf79 2.44"}, "bader_charges_e": {"S61": -0.51, "S69": -0.61, "H70": 0.38, "Hf79": 2.41, "N90": -1.12}, "gap_eV": {"r²SCAN+rVV10": 3.09, "HSE06-D3(BJ)": 3.88}, "dipole_e_Å": 0.79}, {"state": "the surface after the step", "is": "a minimum", "lengths_Å": {"Hf79–S69": 2.73, "Hf79–S61": 2.72}, "stiff_vibrations_per_cm": [2518, 2664], "bonded_neighbours_Å": {"S61": "H62 1.35, Zn49 2.33, Hf79 2.72", "S69": "H77 1.35, Zn53 2.29, Hf79 2.73", "Hf79": "N108 2.00, N81 2.02, N99 2.05, S61 2.72, S69 2.73, C109 2.82"}, "bader_charges_e": {"S61": -0.55, "S69": -0.62, "Hf79": 2.35}, "gap_eV": {"r²SCAN+rVV10": 2.97, "HSE06-D3(BJ)": 3.76}, "band_edges_from_the_vacuum_eV": {"r²SCAN+rVV10": {"highest_filled": -4.85, "lowest_empty": -1.88}, "HSE06-D3(BJ)": {"highest_filled": -5.43, "lowest_empty": -1.68}}, "dipole_e_Å": 0.64}, {"state": "the leaving gas", "is": "a molecule of C₂H₇N", "lengths_Å": {"H70–N90": 1.01}, "bonded_neighbours_Å": {"H70": "N90 1.01", "N90": "H70 1.01, C91 1.45, C89 1.45"}, "bader_charges_e": {"H70": 0.34, "N90": -1.03}, "homo_lumo_gap_eV": {"r²SCAN+rVV10": 5.15, "HSE06-D3(BJ)": 5.6}}]}, "structures": {"about": "Positions in Å of the reacting groups and the atoms that hold them, with the vacuum along +z. The slab is periodic in its plane, so two bonded atoms may be printed a cell apart. The minima and saddles are r²SCAN+rVV10's.", "the path's start": "Zn49 4.02 0.10 13.78; Zn53 -0.07 -0.02 13.71; S61 3.90 1.43 15.64; H62 4.22 0.44 16.49; S69 0.25 1.31 15.73; H70 0.27 0.29 16.61; H77 1.64 1.39 15.70; Hf79 1.71 1.64 20.14; C80 1.16 4.53 19.14; N81 0.64 3.21 19.42; C82 -0.76 3.09 19.05; H83 1.14 4.77 18.07; H84 0.56 5.31 19.65; H85 2.19 4.63 19.49; H86 -1.37 3.83 19.58; H87 -1.14 2.10 19.31; H88 -0.92 3.25 17.97; C89 2.18 -1.00 18.44; N90 1.29 -0.15 19.19; C91 -0.01 -0.77 19.36; H92 1.83 -1.17 17.40; H93 3.18 -0.56 18.38; H94 2.28 -2.00 18.89; H95 -0.65 -0.16 20.01; H96 0.08 -1.76 19.83; H97 -0.54 -0.91 18.41; C98 4.31 2.77 19.05; N99 3.72 1.96 20.09; C100 4.68 1.60 21.11; H101 3.58 3.05 18.29; H102 5.12 2.24 18.53; H103 4.74 3.70 19.47; H104 4.21 0.99 21.89; H105 5.51 1.01 20.69; H106 5.12 2.48 21.59; C107 0.45 2.34 22.92; N108 1.15 1.39 22.08; C109 1.57 0.22 22.84; H110 0.13 3.20 22.33; H111 -0.44 1.89 23.38; H112 1.09 2.70 23.74; H113 2.02 -0.53 22.18; H114 2.31 0.48 23.61; H115 0.72 -0.25 23.36", "the path's end": "Zn49 3.95 0.08 13.77; Zn53 -0.06 -0.04 13.85; S61 3.85 1.44 15.66; H62 4.81 0.76 16.32; S69 0.21 1.01 15.88; H70 2.69 -0.67 16.62; H77 0.60 2.17 15.31; Hf79 2.01 1.56 18.05; C80 1.99 4.62 17.71; N81 1.21 3.41 17.77; C82 -0.18 3.71 17.49; H83 1.97 5.05 16.70; H84 1.60 5.39 18.40; H85 3.03 4.44 17.97; H86 -0.54 4.54 18.13; H87 -0.83 2.85 17.65; H88 -0.33 4.02 16.44; C89 3.73 -1.30 18.24; N90 2.49 -0.80 17.62; C91 1.41 -1.80 17.71; H92 4.02 -2.26 17.80; H93 4.52 -0.57 18.10; H94 3.57 -1.43 19.31; H95 0.57 -1.49 17.09; H96 1.06 -1.88 18.74; H97 1.77 -2.77 17.38; C98 4.93 2.76 18.44; N99 3.81 1.99 18.94; C100 4.12 1.57 20.30; H101 4.73 3.17 17.45; H102 5.84 2.15 18.36; H103 5.16 3.60 19.11; H104 3.31 1.00 20.74; H105 5.03 0.94 20.32; H106 4.31 2.43 20.95; C107 -0.13 1.86 20.29; N108 0.91 1.03 19.69; C109 1.10 -0.12 20.54; H110 -0.24 2.80 19.76; H111 -1.10 1.34 20.30; H112 0.12 2.10 21.33; H113 1.93 -0.74 20.21; H114 1.30 0.18 21.58; H115 0.20 -0.76 20.57"}, "run_times": ["search for the step's paths with the learned potential PET-MAD and D3(BJ) (115 atoms): 6,450 s on 16 vCPUs (AMD EPYC).", "first guesses at the step's saddles with the learned potential PET-MAD and D3(BJ) (115 atoms): 760 s on 16 vCPUs (AMD EPYC).", "searches for saddles and their ends with a learned potential, and not DFT, 3 runs (115 atoms): 25 to 335 s each on one shared H100.", "turning groups about their bonds, with no energies: 3 s on 4 vCPUs (AMD EPYC).", "relaxations with a learned potential, and not DFT, 2 runs (105 to 115 atoms): 44 to 50 s each on one shared H100.", "checks of the proposed structures with the learned potential PET-MAD and D3(BJ), 2 runs (115 atoms): 85 to 409 s each on 8 vCPUs (AMD EPYC).", "r²SCAN+rVV10 relaxation in our DFT code, with the learned potential PET-MAD choosing the steps, 13 runs (78 to 115 atoms): 69 to 362 s each on 16 vCPUs (AMD EPYC, AMD EPYC 9755, Intel Xeon).", "r²SCAN+rVV10 single point in our DFT code, with a search for lower electronic states, 15 runs (78 to 115 atoms): 124 to 360 s each on 16 vCPUs (AMD EPYC, AMD EPYC 9755, Intel Xeon).", "r²SCAN+rVV10 relaxation of a molecule in our DFT code, with the learned potential PET-MAD choosing the steps (37 atoms): 147 s on 16 vCPUs (AMD EPYC).", "r²SCAN+rVV10 single point of a molecule in our DFT code, with a search for lower electronic states (37 atoms): 45 s on 16 vCPUs (AMD EPYC).", "r²SCAN+rVV10 search for saddles and their ends in our DFT code, with the learned potential PET-MAD choosing the steps (115 atoms): 640 s on 16 vCPUs (AMD EPYC).", "search for the lowest product with the learned potential PET-MAD and D3(BJ) (115 atoms): 389 s on 16 vCPUs (Intel Xeon).", "relaxations with the learned potential PET-MAD and D3(BJ) (105 atoms): 164 s on 16 vCPUs (AMD EPYC).", "r²SCAN+rVV10 relaxation of a molecule in our DFT code, with the learned potential PET-MAD choosing the steps, 2 runs (10 atoms): 24 to 29 s each on 8 vCPUs (AMD EPYC).", "r²SCAN+rVV10 single point of a molecule in our DFT code, with a search for lower electronic states, 2 runs (10 atoms): 17 to 29 s each on 8 vCPUs (AMD EPYC).", "rev-vdW-DF2 single point in our DFT code, with a search for lower electronic states, 2 runs (78 to 105 atoms): 84 to 137 s each on 16 vCPUs (AMD EPYC).", "RPBE single point in our DFT code, with a search for lower electronic states, 2 runs (78 to 105 atoms): 117 to 160 s each on 16 vCPUs (AMD EPYC, Intel Xeon).", "HSE06-D3(BJ) single point in our DFT code, with a search for lower electronic states, 2 runs (78 to 105 atoms): 17 to 24 s each on one H200.", "ωB97M-V single point in our DFT code, with a search for lower electronic states, 2 runs (78 to 105 atoms): 49 to 74 s each on one H200.", "rev-vdW-DF2 single point of a molecule in our DFT code, with a search for lower electronic states (37 atoms): 27 s on 16 vCPUs (AMD EPYC).", "RPBE single point of a molecule in our DFT code, with a search for lower electronic states (37 atoms): 30 s on 16 vCPUs (Intel Xeon).", "HSE06-D3(BJ) single point of a molecule in our DFT code, with a search for lower electronic states (37 atoms): 12 s on one H200.", "ωB97M-V single point of a molecule in our DFT code, with a search for lower electronic states (37 atoms): 19 s on one H200.", "rev-vdW-DF2 single point of a molecule in our DFT code, with a search for lower electronic states (10 atoms): 14 s on 8 vCPUs (AMD EPYC).", "RPBE single point of a molecule in our DFT code, with a search for lower electronic states (10 atoms): 7 s on 8 vCPUs (AMD EPYC).", "HSE06-D3(BJ) single point of a molecule in our DFT code, with a search for lower electronic states (10 atoms): 17 s on 8 vCPUs (AMD EPYC).", "ωB97M-V single point of a molecule in our DFT code, with a search for lower electronic states (10 atoms): 40 s on 8 vCPUs (AMD EPYC).", "rev-vdW-DF2 single points on 3 structures in our DFT code, with a search for lower electronic states (115 atoms): 488 s on 16 vCPUs (AMD EPYC 9755).", "RPBE single points on 3 structures in our DFT code, with a search for lower electronic states (115 atoms): 495 s on 16 vCPUs (AMD EPYC 9755).", "HSE06-D3(BJ) single points on 3 structures in our DFT code, with a search for lower electronic states (115 atoms): 64 s on one H100.", "ωB97M-V single points on 3 structures in our DFT code, with a search for lower electronic states (115 atoms): 172 s on one H100.", "r²SCAN+rVV10 force constants by finite differences in our DFT code, 5 runs (37 to 115 atoms): 391 to 2,769 s each on 16 vCPUs (AMD EPYC, Intel Xeon, Intel Xeon 6975P-C).", "r²SCAN+rVV10 force constants by finite differences in our DFT code (10 atoms): 145 s on 8 vCPUs (AMD EPYC)."]}